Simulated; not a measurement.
{"formula": "K3AlAs2", "space_group": "P-1", "property": "spin–orbit splittings at the band edges", "method": {"name": "r²SCAN with spin–orbit coupling", "program": "dft", "known_error": "In our tests on 11 semiconductors with no atom heavier than tellurium, r²SCAN's split-off energies were typically 5% under the measured ones (in Carrier and Wei, arXiv:cond-mat/0403409), while its gaps are usually too narrow, and its spin splittings have had only one test against measurement (Sakano et al., arXiv:1205.3005)."}, "notes": ["The bands, and so the gap, were made self-consistent with spin–orbit coupling, with no atom moved.", "The crystal has an inversion, which with time reversal keeps every level twofold, so no band's spins are split."], "caution": "The crystal's structure or ground state is in some doubt; see the notes after the results.", "structure": {"cell": {"a": 8.983, "b": 12.05, "c": 15.443, "alpha": 96.96, "beta": 106.77, "gamma": 108}, "sites": [["K", "2i", 0.0122, 0.2611, 0.317], ["K", "2i", 0.0182, 0.101, 0.6941], ["K", "2i", 0.0698, 0.3923, 0.5897], ["K", "2i", 0.1531, 0.5812, 0.9757], ["K", "2i", 0.1701, 0.0747, 0.1562], ["K", "2i", 0.2157, 0.5809, 0.257], ["K", "2i", 0.3061, 0.8743, 0.9796], ["K", "2i", 0.3323, 0.7443, 0.6179], ["K", "2i", 0.3847, 0.3994, 0.8519], ["K", "2i", 0.3994, 0.8793, 0.4155], ["K", "2i", 0.4198, 0.0698, 0.7543], ["K", "2i", 0.4643, 0.4178, 0.3086], ["Al", "2i", 0.0867, 0.2318, 0.9468], ["Al", "2i", 0.1683, 0.1109, 0.5098], ["Al", "2i", 0.4173, 0.3559, 0.5088], ["Al", "2i", 0.4287, 0.2815, 0.0771], ["As", "2i", 0.1337, 0.9061, 0.54], ["As", "2i", 0.172, 0.7942, 0.1586], ["As", "2i", 0.2269, 0.373, 0.0948], ["As", "2i", 0.2775, 0.1284, 0.9315], ["As", "2i", 0.2852, 0.5112, 0.4614], ["As", "2i", 0.3023, 0.6635, 0.8147], ["As", "2i", 0.3071, 0.1582, 0.3916], ["As", "2i", 0.3661, 0.2797, 0.646]], "relaxed_in": "r²SCAN+rVV10", "starting_structure": "a measured one from the Crystallography Open Database"}, "values": {"r²SCAN_gap_without_the_coupling_eV": 0.89, "r²SCAN_gap_with_the_coupling_eV": 0.89, "valence_top_at": "Γ", "conduction_bottom_at": "Γ", "valence_spin_splitting_meV": 0, "valence_spin_splitting_coefficient_α_eV_Å": 0, "conduction_spin_splitting_meV": 0, "conduction_spin_splitting_coefficient_α_eV_Å": 0}, "ground_state": {"method": "r²SCAN+rVV10", "program": "dft", "energy_above_hull_meV_per_atom": 0, "magnetic_order": "none"}, "notes_on_the_results": {"notes": ["Without the coupling, neither edge is a threefold level that lies clear of the other bands, so no split-off energy is given.", "The remaining notes are on the crystal's structure and ground state.", "At its size, the gap in r²SCAN+rVV10 is typically 20 to 40% too narrow, by our tests, and can be under half the real one."]}, "run_times": {"this_property": ["r²SCAN single point, 2 runs (48 atoms): 19 s (8 k-points) and 29 s (30 k-points) on 16 vCPUs.", "r²SCAN single point with band energies, 2 runs (48 atoms, 18 k-points): 20 s (bands at 7 k-points) and 2.4 min (bands at 94 k-points) on 16 vCPUs.", "r²SCAN+SOC single point with band energies (48 atoms, 12 k-points, with a search for the band edges over many further k-points): 3.9 min on 16 vCPUs (Intel Xeon).", "Together these used 2.0 vCPU-hours."]}}